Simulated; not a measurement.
{"formula": "CaAu2GeSe2S2", "space_group": "C2", "property": "surface energy and band edges", "of": {"face": "(1 1 1)", "terminations": ["Se, with AuS (out of AuSeS2) at 0.77 Å and Ca at 1.44 Å beneath it as cut", "SeS (out of AuSeS2), with Ge at 1.03 Å beneath it as cut"]}, "method": {"name": "r²SCAN+rVV10 on a slab", "program": "dft"}, "notes": ["The cut isn't flat, but goes round some atoms.", "The cut breaks 1.6 Au–S (2.32 Å), 1.6 Ca–Se (2.92 Å) and 1.6 Ge–Se (2.38 Å) bonds per nm², besides 4.9 Au–Se (3.26 Å) and 3.3 Ca–Se (3.69 Å) contacts, for the two new faces together.", "The slab's two sides differ, so its energy and stress are their means, and any pair of numbers is in the order of the terminations.", "The slab is bare and stoichiometric. A learned potential (PET-OMat) chose its cut.", "The values leave out spin–orbit coupling.", "The remaining notes are on the crystal's structure and ground state.", "The gap in r²SCAN+rVV10 is typically 20 to 30% too narrow, by our tests."], "caution": "Some of these results are doubtful; see the notes after them.", "values": {"mean_surface_energy_J_per_m2": null, "ionisation_energy_eV": null, "electron_affinity_eV": null}, "structure": {"cell": {"a": 10.697, "b": 7.042, "c": 6.424, "beta": 125.86}, "sites": [["Ca", "2a", 0, 0, 0], ["Au", "2b", 0, 0.287, 0.5], ["Au", "2b", 0, 0.7168, 0.5], ["Ge", "2a", 0, 0.513, 0], ["Se", "4c", 0.1667, 0.3127, 0.9663], ["S", "4c", 0.1487, 0.7007, 0.3454]], "relaxed_in": "r²SCAN+rVV10", "starting_structure": "a calculated one from the Open Quantum Materials Database", "slab": {"atoms": 48, "thickness_A": 19.3, "surface_cell": {"a": 6.4, "b": 9.53, "gamma": 85.6}}}, "ground_state": {"method": "r²SCAN+rVV10", "program": "dft", "energy_above_hull_meV_per_atom": 89, "magnetic_order": "none"}, "notes_on_the_results": {"notes": ["As cut, the slab has an electric field inside, from a polar cut or from charge that passes between its sides, and it wasn't relaxed. Another termination of this face needn't have one. Such a field tilts a slab's levels, and makes its energy depend on its thickness. So its figures are unreliable, and none is given as a value."], "on_the_method": {"known_error": "None applies, since it gives no value."}}, "run_times": {"this_property": ["The learned potential PET-OMat, first guess at the structure, which DFT may not use (8 atoms): 10 s on 4 vCPUs (Intel Xeon).", "The learned potential PET-OMat, screening and relaxations of candidate slabs, 4 runs (at most 128 atoms): from 1.8 min (1 face) to 8.0 min (12 faces) on 16 vCPUs, summing to 15 min.", "r²SCAN+rVV10 single point, 22 runs: from 10 s (16 atoms, 48 k-points) to 16 min (96 atoms, 30 k-points, cell with vacuum) on 16 vCPUs, summing to 57 min.", "r²SCAN+rVV10 single point, 3 runs: from 26 s (8 atoms, 96 k-points) to 36 s (16 atoms, 54 k-points) on 4 vCPUs (Intel Xeon), summing to 94 s.", "r²SCAN+rVV10 relaxation in a fixed cell, 6 runs (cell with vacuum): from 52 s (32 atoms, 6 k-points, 11 steps) to 4.6 min (80 atoms, 4 k-points, 10 steps) on 16 vCPUs, summing to 11 min.", "r²SCAN+rVV10 single point with band energies, 3 runs (bands at 17 k-points, cell with vacuum): from 1.8 min (48 atoms, 12 k-points) to 3.5 min (80 atoms, 9 k-points) on 16 vCPUs, summing to 7.4 min.", "r²SCAN+rVV10 single point with band energies, 2 runs (8 atoms, bands at 1 k-point): 12 s (48 k-points) and 16 s (75 k-points) on 4 vCPUs (Intel Xeon).", "HSE06 single point with band energies (8 atoms, 75 k-points, bands at 3 k-points): 30 s on 16 vCPUs (AMD EPYC).", "Together these used 24 vCPU-hours.", "These runs were for 6 cuts of its faces together."]}}